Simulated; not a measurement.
{"formula": "Nb2AuC", "space_group": "R3m", "property": "Bader charges", "method": {"name": "r²SCAN, with Bader's analysis of the density", "program": "our DFT code", "known_error": "In our tests on over 100 crystals, our DFT code's and VASP's mean charges of an element differed by 0.01 e in the median, and by about 0.3 e at most, in perchlorates, where our DFT code's match a calculation with all the electrons."}, "notes": ["Sites are numbered by element in the order of the structure's list, and are given only where an element's atoms differ by 0.05 e or more.", "A Bader charge is not an oxidation state: in a salt it's usually smaller, and in an alloy it also counts how the atoms share the space.", "Our own script averages the atoms' charges, and gives any maximum of the density on a bond between two like atoms of a non-metal or metalloid to those atoms.", "Electrons between the atoms, as in an electride, count as an atom's unless the density has a maximum there.", "The values leave out spin–orbit coupling."], "structure": {"cell": {"a": 3.151, "c": 20.882}, "sites": [["Nb", "3a", 0, 0, 0], ["Nb", "3a", 0, 0, 0.2187], ["Au", "3a", 0, 0, 0.4415], ["C", "3a", 0, 0, 0.6098]], "relaxed_in": "r²SCAN", "starting_structure": "a calculated one from the Alexandria database"}, "values": {"mean_charges_e": {"Nb": 1.44, "Au": -0.98, "C": -1.89}, "charges_of_unlike_sites_e": {"Nb1": 1.5, "Nb2": 1.37}, "mean_basin_volumes_Å3": {"Nb": 13.2, "Au": 22.5, "C": 11.0}}, "ground_state": {"method": "r²SCAN", "program": "our DFT code", "energy_above_hull_meV_per_atom": 28, "magnetic_order": "none"}, "notes_on_the_results": {"notes": ["The remaining notes are on the crystal's structure and ground state.", "The crystal lies 28 meV per atom above another structure of this formula, one from our own calculations in space group P6_3/mmc."]}, "run_times": {"this_property": ["Our DFT code, r²SCAN single point with Bader charges (4 atoms, 4,624 k-points): 74 s on 4 vCPUs (Intel Xeon)."]}}